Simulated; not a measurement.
{"step": "Ta(NH2)Cl* → Ta(NH2)* + Cl*", "face": "ε-TaN(10-11)", "about": "Part of a network of reactions for the thermal atomic layer deposition of TaN on itself. The slab was cut from the crystal at rev-vdW-DF2's lattice (a = 5.210, c = 2.913 Å), and is 9.2 Å thick, with its lowest 58% of atoms held and N outermost. In rev-vdW-DF2 it had the lowest surface energy of 12 endings with the film's own formula, of 4 low-index faces that aren't polar, each in its smallest cell. In rev-vdW-DF2's tests of this slab with Cl, CO and an adatom, a finer k-mesh than the energies' moved an energy of adsorption by up to 0.02 eV (0.7%), a wider cell (where the site was the same) by 0.006 eV (0.3%), and more held layers by 0.03 eV (1.1%), where the percentages are of those energies' mean size. Vibrations are taken on a rigid slab, so by the reduced mass the stretch of a bond to one of its N, other than H's, can be a quarter or more too low. The film is taken to be this form of the crystal, though it may grow in another, or be amorphous.", "method": "Plane-wave PAW DFT in our DFT code. rev-vdW-DF2 made the structures and vibrations, from starts that learned potentials proposed, and r²SCAN+rVV10, optB88-vdW and RPBE are single points on those structures. optB88-vdW is close kin to rev-vdW-DF2, so their agreement shows little, and RPBE has no dispersion, so it binds large fragments too weakly. A star marks what is adsorbed. Each fragment is alone in its cell on a clean face, where a film that grows is crowded and rough. Energies are electronic, with no zero-point energy unless they say so. The slab is Ta48N48, with its lowest 56 atoms held, in a cell of 1.12 nm² by 25 Å, with a dipole correction. Its k-mesh is 2×2 shifted for structures and 3×3 shifted for energies, which are extrapolated from a Gaussian smearing of 0.2 eV. Each energy had a search for lower electronic states. rev-vdW-DF2's also tested for a magnet, and the other methods have spin only where it found one. Wavenumbers are with the slab held still, so by the reduced mass the stretch of a bond to one of its atoms is too low, by up to about half where that atom is much the lighter. Reactants and products are each at their lowest found, and apart, from runs that aren't among those timed here. Atoms count as bonded within 1.22 times the sum of their covalent radii plus 0.1 Å, and hollows of different stacking aren't told apart.", "search": "The learned potential PET-MAD began 18 scans and 40 guesses with the bonds half made, and refined the lowest, which it also tried at 24 other places. Another learned potential climbed from 32 copies of the lowest tops. DFT tried 2 of the lowest paths, and a lower one may exist. Moves between sites and conformers are taken to be faster than the step. One calculator jumped between all these structures, which is the likely cause of any warning on its trajectory's energy.", "known_errors": ["Against 15 barriers of small molecules on Ru, Rh, Ir and NiAl, derived from measurements (three are those of functionals that match molecular beams, one of them RPBE), the mean absolute error was 0.41 eV (46% of the mean size) in rev-vdW-DF2, 0.50 (55%) in r²SCAN+rVV10, 0.35 (39%) in optB88-vdW and 0.16 (18%) in RPBE. On average rev-vdW-DF2 put the 7 from the gas 0.56 eV (77%) too low, the 5 splittings on the surface 0.29 eV (31%) too low and the 3 recombinations 0.28 eV (22%) too high. In rev-vdW-DF2, 29 differences between them of over 0.2 eV (0.87 on average) were 58% off, and 86% had the right sign. So rev-vdW-DF2 missed our pass mark (0.2 eV and 25%, with differences under 50% off and 85% right in sign). RPBE met it. Trends between faces are barely tested. No measured case had a halogen, a precursor or a large ligand, or was on Mo or a silicide.", "In all 26 whole reactions that were checked against tabulated enthalpies (of metal halides, carbonyls and RuO₄), all four methods put the way from the gaseous precursor to the film too far uphill, by a mean 1.6 to 1.9 eV a molecule (47% to 57% of the mean size). Their spread doesn't show this error, and how it's shared among the steps is unknown.", "A random 162 steps were searched again on PET-MAD alone, about three times as hard and from another seed. In rev-vdW-DF2 its top was over 0.1 eV lower (about 14% of a typical barrier) in 24, and that much higher in 11. Only 10 of the lower ones were converged saddles that lead to the products, and those were at most 0.5 eV lower.", "As a test of the program alone, VASP made r²SCAN+rVV10 single points on the same structures for 1099 steps of smaller fragments without spin. Its barriers differed from our DFT code's by a mean 0.004 eV (0.6% of their mean size), and by at most 0.03."], "outcome": "The top is a saddle that was converged on DFT's forces, with a negative curvature along its mode. DFT relaxations from its two sides gave the structures before and after it. Those could stop at 0.05 eV/Å, so either may be a shelf and no true minimum.", "top_above_the_reactants_eV": {"rev-vdW-DF2": 0.63, "r²SCAN+rVV10": 0.72, "optB88-vdW": 0.62, "RPBE": 0.79, "range": "0.17 eV, 25% of their mean size (0.10 eV without RPBE)"}, "reaction_energy_eV": {"rev-vdW-DF2": 0.23, "r²SCAN+rVV10": 0.25, "optB88-vdW": 0.23, "RPBE": 0.46, "range": "0.23 eV, 79% of their mean size (0.02 eV without RPBE)", "signs": "agree"}, "rates": {"about": "By transition-state theory, at kT/h over the highest in free energy of the top and the two sides, with no tunnelling, diffusion or count of equivalent paths. Where two fragments meet, a constant is per site, and is to be multiplied by both coverages. The adsorbate's atoms vibrate harmonically on a rigid slab, with imaginary modes and those under 50 cm⁻¹ raised to that, which understates the entropy of what is loosely bound.", "°C": [200, 300, 400], "forward": {"rev-vdW-DF2_zero_point_change_to_the_top_eV": -0.02, "rev-vdW-DF2_prefactor_over_the_top_at_300_°C_per_s": "2.7e+12", "log10_rate_constant_per_s": {"rev-vdW-DF2": [5.9, 7.1, 7.9], "r²SCAN+rVV10": [4.9, 6.2, 7.2], "optB88-vdW": [6.0, 7.1, 7.9], "RPBE": [4.2, 5.7, 6.7], "range": [1.8, 1.4, 1.2], "range_without_RPBE": [1.1, 0.9, 0.7]}}, "backward": {"rev-vdW-DF2_zero_point_change_to_the_top_eV": -0.01, "rev-vdW-DF2_prefactor_over_the_top_at_300_°C_per_s": "5.6e+12", "log10_rate_constant_per_s": {"rev-vdW-DF2": [8.7, 9.4, 9.9], "r²SCAN+rVV10": [7.8, 8.7, 9.3], "optB88-vdW": [8.6, 9.4, 9.9], "RPBE": [9.3, 9.9, 10.4], "range": [1.5, 1.2, 1.1], "range_without_RPBE": [0.9, 0.7, 0.6]}}}, "in_rev-vdW-DF2": {"apart": {"Ta(NH2)Cl*": "Ta to 2 N and 4 Ta; N to 1 Ta", "Ta(NH2)*": "Ta to 2 N and 4 Ta; N to 1 Ta", "Cl*": "Cl to 2 Ta"}, "along_the_path": {"before": {"eV_against_the_top_on_the_structures_mesh": -0.64, "parting_Ta1–Cl2_Å": 2.33, "bonded": "Ta to 2 N and 4 Ta; N to 1 Ta"}, "top": {"eV_against_the_top_on_the_structures_mesh": 0.0, "parting_Ta1–Cl2_Å": 3.09, "bonded": "Ta to 2 N and 4 Ta; Cl to 1 Ta; N to 1 Ta"}, "after": {"eV_against_the_top_on_the_structures_mesh": -0.29, "parting_Ta1–Cl2_Å": 4.34, "bonded": "Ta to 2 N and 4 Ta; Cl to 1 Ta; N to 1 Ta"}}, "at_the_top": {"bonds_to_the_slab_Å": {"Ta1–N(s)": [1.99, 2.02], "Ta1–Ta(s)": [2.73, 3.03, 3.17, 3.21], "Cl2–Ta(s)": [2.52], "N3–Ta(s)": [2.26]}, "own_bonds_Å": {"Ta1–Cl2": 3.09, "Ta1–N3": 2.13, "N3–H4": 1.02, "N3–H5": 1.03}, "bader_charge_e": 0.2, "bader_charges_e": {"Ta1": 1.48, "Cl2": -0.7, "N3": -1.32, "H4": 0.37, "H5": 0.37}, "work_function_eV": {"clean": 4.28, "with_it": 3.83}, "d_band_centre_of_the_bonded_atoms_when_clean_eV": 0.92, "largest_move_of_a_slab_atom_Å": 0.29, "wavenumbers_cm-1": "87i 72 75 125 141 188 231 316 493 590 680 716 1475 3314 3413", "structure_Å": "Ta1 0.00 0.00 0.94; Cl2 -2.67 1.32 1.76; N3 1.99 0.26 1.66; H4 2.40 -0.45 2.27; H5 2.36 1.18 1.94; Ta(s) -1.45 -0.05 -1.37; Ta(s) 0.51 2.55 -0.88; Ta(s) 0.49 -2.63 -0.83; N(s) 0.60 0.50 -0.92; Ta(s) 2.69 -0.11 -0.45; N(s) -1.08 -1.50 0.21; Ta(s) -2.58 2.52 -0.45"}}, "run_times": ["a search for a fragment's poses with the learned potential PET-MAD (101 atoms): 572 s on 16 vCPUs (AMD EPYC).", "a search for a step's saddles with the learned potential PET-MAD (101 atoms): 502 s on 16 vCPUs (Intel Xeon).", "rev-vdW-DF2 search for a saddle and its ends in our DFT code, with the learned potential PET-MAD choosing the steps (101 atoms): 1,712 s on 16 vCPUs (Intel Xeon).", "rev-vdW-DF2 relaxation of a slab in our DFT code (96 atoms): 72 s on 16 vCPUs (AMD EPYC).", "rev-vdW-DF2 single point on a slab in our DFT code, with a search for lower electronic states, 3 runs (96 to 101 atoms): 51 to 1,028 s each on 16 vCPUs (Intel Xeon).", "r²SCAN+rVV10 single point on a slab in our DFT code, with a search for lower electronic states, 2 runs (96 to 101 atoms): 244 to 514 s each on 16 vCPUs (AMD EPYC, Intel Xeon).", "optB88-vdW single point on a slab in our DFT code, with a search for lower electronic states, 2 runs (96 to 101 atoms): 78 to 279 s each on 16 vCPUs (AMD EPYC, Intel Xeon).", "RPBE single point on a slab in our DFT code, with a search for lower electronic states, 2 runs (96 to 101 atoms): 103 to 153 s each on 16 vCPUs (Intel Xeon).", "searches for saddles and their ends with a learned potential, and not DFT (101 atoms): 22 s on one shared H100.", "rev-vdW-DF2 force constants of an adsorbate by finite differences in our DFT code (101 atoms): 744 s on 16 vCPUs (AMD EPYC)."]}